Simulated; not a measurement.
{"formula": "Mn3Au4", "space_group": "I4/mmm", "property": "relaxed structure and formation energy", "method": {"name": "r²SCAN", "program": "our DFT code", "known_error": "On magnetic metals in our tests, it missed measured formation enthalpies by 0.08 eV per atom and volumes by 2% on average. Its competing phases and elements may have used any of our builds. Put on one zero, their energies agreed within 0.13 meV per atom in nine of ten, but about one magnetic run in fifty ended in another state."}, "notes": ["A learned potential took the relaxation's first steps, and DFT finished it. No distortion of lower symmetry was looked for, except any that an order of spins or orbitals brings, so the crystal may be unstable against one.", "The values with spin–orbit coupling rest on a further run, with no atom moved and the spins started along c. All the others leave it out. In our tests on six compounds, our DFT code and VASP differed by 0.01 eV per atom on average in the coupling's effect on the formation energy.", "The hull is built from a list of measured and predicted phases of these elements, in the same method. Most of those were relaxed by a learned potential and then loosely by DFT, which in a few left the potential's cell as it was.", "In our tests the cohesive energies of 22 transition metals missed by 0.4 eV per atom on average, and a compound carries its elements' errors in proportion.", "The states at the Fermi level are averaged over about 0.1 eV.", "A label such as Mn1 counts that element's sites, in the structure's order.", "The formation energy is relative to antiferromagnetic δ-Mn (lower in r²SCAN than its usual form) and fcc Au.", "Our list of phases has no other structure of this formula, so none was compared.", "r²SCAN can give a metal moments that are too large, or that the real one lacks, and can choose the wrong order.", "r²SCAN's large moments on Mn made several metals' volumes over 5% too large in our tests."], "structure": {"cell": {"a": 3.399, "c": 20.088}, "sites": [["Mn", "2a", 0, 0, 0], ["Mn", "4e", 0, 0, 0.2876], ["Au", "4e", 0, 0, 0.1499], ["Au", "4e", 0, 0, 0.4302]], "relaxed_in": "r²SCAN", "before_relaxation": {"source": "a calculated one from the Alexandria database", "space_group": "I4/mmm", "cell": {"a": 3.407, "c": 20.278}, "sites": [["Mn", "2a", 0, 0, 0], ["Mn", "4e", 0, 0, 0.2885], ["Au", "4e", 0, 0, 0.1507], ["Au", "4e", 0, 0, 0.4305]]}}, "values": {"formation_energy_eV_per_atom": -0.295, "energy_above_hull_meV_per_atom": 36, "cohesive_energy_eV_per_atom": 3.63, "band_gap_eV": 0.0, "states_at_fermi_level_per_eV_per_atom": 0.38, "unenhanced_sommerfeld_coefficient_mJ_per_K2_per_mol_of_atoms": 0.9, "density_g_per_cm3": 13.63, "volume_Å3_per_atom": 16.58, "magnetic_order": "antiferromagnetic", "kind_of_order_is_decided_in_this_method": true, "net_moment_μB_per_formula_unit": 0.0, "formation_energy_with_spin_orbit_eV_per_atom": -0.309, "band_gap_with_spin_orbit_eV": 0.0, "states_at_fermi_level_with_spin_orbit_per_eV_per_atom": 0.38, "dimensions_of_bonding": 3, "is_polar": false, "nearest_neighbours_Å": {"Mn–Au": 2.71}, "neighbours": {"Mn1": "10 Au (8 at 2.78 and 2 at 3.01 Å)", "Mn2": "6 Au (4 at 2.71, 1 at 2.77 and 1 at 2.86 Å) and 4 Mn at 2.84 Å", "Au1": "6 Mn (4 at 2.71, 1 at 2.77 and 1 at 3.01 Å) and 4 Au at 2.89 Å", "Au2": "5 Mn (4 at 2.78 and 1 at 2.86 Å) and 5 Au (1 at 2.81 and 4 at 2.89 Å)"}, "lowest_mixture_of_other_formulas": [{"formula": "Mn2Au3", "space_group": "I4/mmm", "share_of_atoms": 0.714, "formation_energy_eV_per_atom": -0.326, "structure_is_from": "Alexandria"}, {"formula": "MnAu", "space_group": "P4/mmm", "share_of_atoms": 0.286, "formation_energy_eV_per_atom": -0.345, "structure_is_from": "the Materials Project"}], "energy_above_that_mixture_meV_per_atom": 36}, "run_times": {"relaxation_and_ground_state": ["The learned potential PET-OMat, first guess at the structure, which DFT may not use (7 atoms): 8 s on 4 vCPUs (AMD EPYC).", "Our DFT code, r²SCAN single point, 9 runs (spin-polarised): from 10 s (7 atoms, 100 k-points) to 43 s (7 atoms, 784 k-points) on 4 vCPUs (Intel Xeon), summing to 3.8 min.", "Our DFT code, r²SCAN single point, 5 runs (14 atoms, spin-polarised): from 14 s (200 k-points, light settings) to 28 s (196 k-points, light settings) on 16 vCPUs (Intel Xeon), summing to 1.8 min.", "Our DFT code, r²SCAN relaxation, 4 runs (spin-polarised): from 14 s (7 atoms, 324 k-points, 6 steps) to 33 s (14 atoms, 192 k-points, 7 steps) on 16 vCPUs (Intel Xeon), summing to 92 s.", "Our DFT code, r²SCAN single point with band energies (14 atoms, 392 k-points, bands at 120 k-points, spin-polarised): 31 s on 16 vCPUs (Intel Xeon).", "Our DFT code, r²SCAN single point with density of states (14 atoms, 98 k-points, 784-point k-mesh for the density of states, spin-polarised): 20 s on 16 vCPUs (Intel Xeon).", "Our DFT code, r²SCAN+SOC single point with density of states (14 atoms, 98 k-points, 784-point k-mesh for the density of states): 2.5 min on 16 vCPUs (Intel Xeon).", "Together these used 2.0 vCPU-hours."]}}